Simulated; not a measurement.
{"formula": "RbYHgS3", "space_group": "Cmcm", "property": "band gap", "method": {"name": "HSE06, without phonons or spin–orbit coupling, but for the values that name the coupling", "program": "dft", "known_error": "In our tests on 150 semiconductors to which it gave 1 to 4 eV, HSE06 missed the measured gap by 0.3 eV on average, and was up to about 1 eV too narrow in ionic ones."}, "notes": ["The change that spin–orbit coupling makes to the gap is from HSE06 made self-consistent with it."], "structure": {"cell": {"a": 4.095, "b": 14.645, "c": 10.637}, "sites": [["Rb", "4c", 0, 0.2633, 0.25], ["Y", "4a", 0, 0, 0], ["Hg", "4c", 0, 0.5557, 0.25], ["S", "4c", 0, 0.9412, 0.25], ["S", "8f", 0, 0.3748, 0.5398]], "relaxed_in": "r²SCAN+rVV10", "starting_structure": "a calculated one from the Open Quantum Materials Database"}, "values": {"band_gap_eV": 2.96, "gap_type": "direct", "valence_top_at": "Γ", "conduction_bottom_at": "Γ", "least_direct_gap_eV": 2.96, "band_gap_with_spin_orbit_eV": 2.93, "least_direct_gap_with_spin_orbit_eV": 2.93}, "ground_state": {"method": "r²SCAN+rVV10", "program": "dft", "energy_above_hull_meV_per_atom": 33, "band_gap_eV": 2.33, "band_gap_with_spin_orbit_eV": 2.3, "magnetic_order": "none"}, "run_times": {"this_property": ["HSE06 single point with band energies (12 atoms, 48 k-points, bands at 1 k-point): 30 s on 16 vCPUs (Intel Xeon).", "HSE06 single point (12 atoms, 12 k-points): 13 s on 16 vCPUs (Intel Xeon).", "HSE06+SOC single point (12 atoms, 12 k-points): 72 s on 16 vCPUs (Intel Xeon).", "Together these used 31 vCPU-minutes."]}}